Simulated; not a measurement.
{"formula": "PdGeS3", "space_group": "Cmc2_1", "property": "relaxed structure and formation energy", "method": {"name": "r²SCAN+rVV10", "program": "dft", "known_error": "On layered crystals in our tests, it missed measured formation enthalpies by 0.08 eV per atom and volumes by 1.9% on average. Its competing phases and elements may have used any of our builds. Put on one zero, their energies agreed within 0.13 meV per atom in nine of ten, but about one magnetic run in fifty ended in another state."}, "notes": ["A learned potential took the relaxation's first steps, and DFT finished it. No distortion of lower symmetry was looked for, except any that an order of spins or orbitals brings, so the crystal may be unstable against one.", "The hull is built from a list of measured and predicted phases of these elements, in the same method. Most of those were relaxed by a learned potential and then loosely by DFT, which in a few left the potential's cell as it was.", "In our tests the cohesive energies of 22 transition metals missed by 0.4 eV per atom on average, and a compound carries its elements' errors in proportion.", "A label such as S1 counts that element's sites, in the structure's order."], "caution": "Some of these results are doubtful; see the notes after them.", "structure": {"cell": {"a": 3.45, "b": 20.711, "c": 6.006}, "sites": [["Pd", "4a", 0, 0.172, 0], ["Ge", "4a", 0, 0.3865, 0.0457], ["S", "4a", 0, 0.0495, 0.6298], ["S", "4a", 0, 0.2942, 0.2492], ["S", "4a", 0, 0.3827, 0.6731]], "relaxed_in": "r²SCAN+rVV10", "before_relaxation": {"source": "a calculated one from the Alexandria database", "space_group": "Cmc2_1", "cell": {"a": 3.5, "b": 22.861, "c": 6.088}, "sites": [["Pd", "4a", 0, 0.1713, 0], ["Ge", "4a", 0, 0.3817, 0.0471], ["S", "4a", 0, 0.0588, 0.6202], ["S", "4a", 0, 0.2981, 0.2553], ["S", "4a", 0, 0.3764, 0.675]]}}, "values": {"formation_energy_eV_per_atom": -0.354, "energy_above_hull_meV_per_atom": 75, "cohesive_energy_eV_per_atom": 3.9, "band_gap_eV": 0.79, "gap_is_direct": false, "least_direct_gap_eV": 1.2, "density_g_per_cm3": 4.26, "volume_Å3_per_atom": 21.46, "magnetic_order": "none", "dimensions_of_bonding": 2, "is_polar": true, "nearest_neighbours_Å": {"Ge–S": 2.23, "Pd–S": 2.31}, "neighbours": {"Pd": "5 S (2 at 2.31, 2 at 2.39 and 1 at 2.94 Å) [PdS₄ square, angles 84 to 97°; 1 more S at 3.37 Å]", "Ge": "4 S (2 at 2.23, 1 at 2.24 and 1 at 2.27 Å) [GeS₄ tetrahedron, angles 101 to 121°]", "S1": "2 Ge at 2.23 Å (101° apart)", "S2": "1 Ge at 2.27 Å and 3 Pd (2 at 2.39 and 1 at 2.94 Å)", "S3": "1 Ge at 2.24 Å and 2 Pd at 2.31 Å"}, "shortest_distances_of_other_pairs_Å": {"Pd–Ge": 3.45, "Pd–Pd": 3.45, "Ge–Ge": 3.45}, "lowest_mixture_of_other_formulas": [{"formula": "GeS2", "space_group": "I-42d", "share_of_atoms": 0.6, "formation_energy_eV_per_atom": -0.399, "structure_is_from": "the Materials Project"}, {"formula": "PdS", "space_group": "P4_2/m", "share_of_atoms": 0.4, "formation_energy_eV_per_atom": -0.469, "structure_is_from": "the Materials Project"}], "energy_above_that_mixture_meV_per_atom": 73}, "measured": ["Measured on PdGeS3 (monoclinic): density 4.298 g/cm³ (X-ray density)."], "notes_on_the_results": {"notes": ["Through its 5 S, Pd shares edges with 2 Pd, and corners with 4 Pd (Pd–S–Pd 125°) and 5 Ge. Through its 4 S, Ge shares corners with 5 Pd and 2 Ge (Ge–S–Ge 101°).", "The strongest bonds, judged by their lengths, form layers, and the shortest contact between those is S–S at 3.64 Å.", "The formation energy is relative to fcc Pd (ferromagnetic in r²SCAN+rVV10, unlike the real metal; the moments lower that metal by about 10 meV per Pd atom), diamond Ge and orthorhombic S₈.", "The crystal lies 75 meV per atom above another structure of this formula, one from the Materials Project in space group C2/m. That structure has a formation energy of −0.429 eV per atom and 21.4 Å³ per atom, and is listed with 10 atoms in its primitive cell. On its own mesh of k-points, that structure's gap is 1.4 eV in r²SCAN+rVV10. The Materials Project or the COD lists a sample in that space group.", "No moments survive from a start with parallel spins.", "The band gap is indirect, from Γ to a point near k = (0.23, 0, 0.46). The least direct gap lies at a point near k = (0.2, 0, 0). Here k is in the reciprocal axes of the conventional cell.", "At its size, the gap in r²SCAN+rVV10 is typically 20 to 40% too narrow, by our tests, and can be under half the real one."]}, "run_times": {"relaxation_and_ground_state": ["The learned potential PET-MAD, first guess at the structure, which DFT may not use (10 atoms): 12 s on 4 vCPUs (AMD EPYC).", "r²SCAN+rVV10 single point, 2 runs (10 atoms): 16 s (288 k-points) and 18 s (60 k-points, spin-polarised) on 4 vCPUs (AMD EPYC).", "r²SCAN+rVV10 relaxation (10 atoms, 60 k-points, 10 steps): 34 s on 4 vCPUs (AMD EPYC).", "r²SCAN+rVV10 relaxation, 2 runs (10 atoms): 9 s (240 k-points, 2 steps) and 11 s (135 k-points, 3 steps) on 16 vCPUs (AMD EPYC).", "r²SCAN+rVV10 single point with band energies (10 atoms, 135 k-points, bands at 123 k-points): 11 s on 16 vCPUs (AMD EPYC).", "r²SCAN+rVV10 single point with band energies, 2 runs (10 atoms, 135 k-points): 13 s (bands at 21 k-points) and 14 s (bands at 10 k-points) on 4 vCPUs (AMD EPYC).", "Together these used 15 vCPU-minutes."]}}